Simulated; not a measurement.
{"series": "A molecule breaks one of a surface atom's bonds (the etchant: HBr; the proton's relay: none; the atom's end groups: Br; the atom's bonds to the solid: 3; the kind of bond: one to the solid)", "what_changes": "the surface and its site, and where an atom has unlike bonds the one that breaks", "about": "These values are gathered from the members' own records, and the series may have further members that aren't given here. A pair of members is compared in the methods that have both. The methods disagree on it if two put it in opposite orders, each by more than any stated margin, and it's otherwise too close to tell if one is within that margin. Signs are counted likewise. A percentage is null where the mean size is within the margin. Agreement between methods doesn't show that they're right.", "quantities": [{"quantity": "the barrier from the lowest earlier minimum on the surface to the saddle, in eV", "methods_and_checks": [{"for": ["Ge(100)-(2×1), with one Br on each dimer atom; site 1; (*Ge)₂(*GeBr)GeBr; bond to *Ge (a back bond)", "Ge(100)-(2×1), with one H on each dimer atom; site 1; (*Ge)₂(*GeH)GeBr; bond to *Ge (a back bond)", "Ge(110), with one H on each top Ge atom; site 1; (*Ge)(*GeH)₂GeBr; bond to *GeH (a chain bond)", "Si(100)-(2×1), with one H on each dimer atom; site 1; (*Si)₂(*SiH)SiBr; bond to *Si (a back bond)", "Si(100)-(2×1), with one H on each dimer atom; site 1; (*Si)₂(*SiH)SiBr; bond to *SiH (a dimer bond)", "Si(110), with one H on each top Si atom; site 1; (*Si)(*SiH)₂SiBr; bond to *SiH (a chain bond)", "Si(111), with one H on each top Si atom; site 1; (*Si)₃SiBr; bond to *Si (a back bond)"], "about": "Plane-wave PAW DFT on slabs in VASP 6.6.1, with no zero-point terms. A learned potential proposed the structures, r²SCAN+rVV10 converged them, and any other method is a single point on those. Where 17 saddles from the same search were set against experiments, mostly for small molecules on silicon and metals, r²SCAN+rVV10's energy from the gas was off by 0.38 eV on average (70% of their mean size), and too low in 16. Against seven measured activation energies of eliminations from silanes, halodisilanes and germanes in the gas, r²SCAN+rVV10 with zero-point terms was off by 0.18 eV on average (8%), and missed our mark on the changes between like reactions (0.28 eV off, or about 100% of their mean size). On those molecules ωB97M-V (7%) and CCSD(T) (5%) met our marks. The highest step of one atom's removal didn't predict the measured activation energies of eight whole etches of Si and SiO₂, and missed our mark. Three of those, all by halogens or their atoms, had a stage for which no path to a stable product was found, and the other five were off by 0.8 eV on average (about 80%). These checks, and any counts of repeated searches, are from calculations in our DFT code, another code. The quickest 26 of 28 steps that were searched afresh in both codes had the same sort of outcome, though in one a search found only a part of the path. Their r²SCAN+rVV10 barriers and other energies differed by a mean 0.018 eV (under 2%), and by at most 0.05 eV but for two reaction energies (0.13 and 0.28 eV), whose searches probably found different products. The other 2 weren't compared. RPBE has no dispersion term, so can put a state that dispersion binds, as it does a large adsorbed molecule, far too high. The methods' agreement is therefore also counted without it."}, {"for": ["Ge(100)-(2×1), with one Br on each dimer atom; site 1; (*Ge)₂(*GeBr)GeBr; bond to *GeBr (a dimer bond)", "Ge(100)-(2×1), with one H on each dimer atom; site 1; (*Ge)₂(*GeH)GeBr; bond to *GeH (a dimer bond)", "Ge(110), with one H on each top Ge atom; site 1; (*Ge)(*GeH)₂GeBr; bond to *Ge (a back bond)", "Ge(111), with one Br on each top Ge atom; site 1; (*Ge)₃GeBr; bond to *Ge (a back bond)", "Ge(111), with one H on each top Ge atom; site 1; (*Ge)₃GeBr; bond to *Ge (a back bond)", "Si(110), with one H on each top Si atom; site 1; (*Si)(*SiH)₂SiBr; bond to *Si (a back bond)"], "about": "Plane-wave PAW DFT on slabs in VASP 6.6.1, with no zero-point terms. A learned potential proposed the structures, r²SCAN+rVV10 converged them, and any other method is a single point on those. Where 17 saddles from the same search were set against experiments, mostly for small molecules on silicon and metals, r²SCAN+rVV10's energy from the gas was off by 0.38 eV on average (70% of their mean size), and too low in 16. Against seven measured activation energies of eliminations from silanes, halodisilanes and germanes in the gas, r²SCAN+rVV10 with zero-point terms was off by 0.18 eV on average (8%), and missed our mark on the changes between like reactions (0.28 eV off, or about 100% of their mean size). On those molecules ωB97M-V (7%) and CCSD(T) (5%) met our marks. The highest step of one atom's removal didn't predict the measured activation energies of eight whole etches of Si and SiO₂, and missed our mark. Three of those, all by halogens or their atoms, had a stage for which no path to a stable product was found, and the other five were off by 0.8 eV on average (about 80%). These checks, and any counts of repeated searches, are from calculations in our DFT code, another code. The quickest 26 of 28 steps that were searched afresh in both codes had the same sort of outcome, though in one a search found only a part of the path. Their r²SCAN+rVV10 barriers and other energies differed by a mean 0.018 eV (under 2%), and by at most 0.05 eV but for two reaction energies (0.13 and 0.28 eV), whose searches probably found different products. The other 2 weren't compared. RPBE has no dispersion term, so can put a state that dispersion binds, as it does a large adsorbed molecule, far too high. The methods' agreement is therefore also counted without it. A value “on a cluster” is a hybrid's on the slab, corrected to the named method on a cluster that is cut from it, and so isn't independent of that hybrid's."}], "members": [{"member": "Ge(100)-(2×1), with one Br on each dimer atom; site 1; (*Ge)₂(*GeBr)GeBr; bond to *Ge (a back bond)", "note": "Its own record lists a doubt.", "r²SCAN+rVV10": 1.76, "HSE06-D3(BJ)": 1.75, "rev-vdW-DF2": 1.55, "RPBE": 2.29}, {"member": "Ge(100)-(2×1), with one Br on each dimer atom; site 1; (*Ge)₂(*GeBr)GeBr; bond to *GeBr (a dimer bond)", "r²SCAN+rVV10": 1.8, "HSE06-D3(BJ)": 1.88, "rev-vdW-DF2": 1.57, "RPBE": 2.33, "ωB97M-V on a cluster": 2.12}, {"member": "Ge(100)-(2×1), with one H on each dimer atom; site 1; (*Ge)₂(*GeH)GeBr; bond to *Ge (a back bond)", "note": "No path was found."}, {"member": "Ge(100)-(2×1), with one H on each dimer atom; site 1; (*Ge)₂(*GeH)GeBr; bond to *GeH (a dimer bond)", "r²SCAN+rVV10": 1.28, "HSE06-D3(BJ)": 1.38, "rev-vdW-DF2": 1.16, "RPBE": 1.46, "ωB97M-V on a cluster": 1.53}, {"member": "Ge(110), with one H on each top Ge atom; site 1; (*Ge)(*GeH)₂GeBr; bond to *Ge (a back bond)", "r²SCAN+rVV10": 1.94, "HSE06-D3(BJ)": 1.98, "rev-vdW-DF2": 1.7, "RPBE": 2.0, "ωB97M-V on a cluster": 2.19}, {"member": "Ge(110), with one H on each top Ge atom; site 1; (*Ge)(*GeH)₂GeBr; bond to *GeH (a chain bond)", "note": "No path was found."}, {"member": "Ge(111), with one Br on each top Ge atom; site 1; (*Ge)₃GeBr; bond to *Ge (a back bond)", "r²SCAN+rVV10": 3.39, "HSE06-D3(BJ)": 3.37, "rev-vdW-DF2": 3.11, "RPBE": 3.99, "ωB97M-V on a cluster": 3.65}, {"member": "Ge(111), with one H on each top Ge atom; site 1; (*Ge)₃GeBr; bond to *Ge (a back bond)", "r²SCAN+rVV10": 1.93, "HSE06-D3(BJ)": 2.03, "rev-vdW-DF2": 1.78, "RPBE": 2.21, "ωB97M-V on a cluster": 2.15}, {"member": "Si(100)-(2×1), with one H on each dimer atom; site 1; (*Si)₂(*SiH)SiBr; bond to *Si (a back bond)", "note": "No path was found."}, {"member": "Si(100)-(2×1), with one H on each dimer atom; site 1; (*Si)₂(*SiH)SiBr; bond to *SiH (a dimer bond)", "note": "No path was found."}, {"member": "Si(110), with one H on each top Si atom; site 1; (*Si)(*SiH)₂SiBr; bond to *Si (a back bond)", "r²SCAN+rVV10": 2.32, "CCSD(T) on a cluster": 2.57, "HSE06-D3(BJ)": 2.32, "rev-vdW-DF2": 2.14, "RPBE": 2.46, "ωB97M-V on a cluster": 2.48}, {"member": "Si(110), with one H on each top Si atom; site 1; (*Si)(*SiH)₂SiBr; bond to *SiH (a chain bond)", "note": "No path was found."}, {"member": "Si(111), with one H on each top Si atom; site 1; (*Si)₃SiBr; bond to *Si (a back bond)", "note": "Its own record lists a doubt.", "r²SCAN+rVV10": 1.98, "HSE06-D3(BJ)": 2.04, "rev-vdW-DF2": 1.81, "RPBE": 2.26}], "agreement": {"margin": 0.03, "all methods but RPBE and ωB97M-V on a cluster and CCSD(T) on a cluster": {"on_each_member's_sign": {"agree": 8, "disagree": 0}, "on_each_pair's_order": {"agree": 25, "disagree": 0, "too_close_to_tell": 3}}, "all methods": {"on_each_member's_sign": {"agree": 8, "disagree": 0}, "on_each_pair's_order": {"agree": 19, "disagree": 6, "too_close_to_tell": 3}}, "HSE06-D3(BJ) against r²SCAN+rVV10": {"on_each_member's_sign": {"agree": 8, "disagree": 0}, "on_each_pair's_order": {"agree": 26, "disagree": 0, "too_close_to_tell": 2}, "mean_difference": 0.0437, "mean_absolute_difference_as_percent_of_the_mean_size": 2.5, "mean_absolute_difference_in_changes_between_members_as_percent_of_their_mean_size": 9.1}, "rev-vdW-DF2 against r²SCAN+rVV10": {"on_each_member's_sign": {"agree": 8, "disagree": 0}, "on_each_pair's_order": {"agree": 25, "disagree": 0, "too_close_to_tell": 3}, "mean_difference": -0.197, "mean_absolute_difference_as_percent_of_the_mean_size": 9.6, "mean_absolute_difference_in_changes_between_members_as_percent_of_their_mean_size": 9.8}, "RPBE against r²SCAN+rVV10": {"on_each_member's_sign": {"agree": 8, "disagree": 0}, "on_each_pair's_order": {"agree": 21, "disagree": 5, "too_close_to_tell": 2}, "mean_difference": 0.325, "mean_absolute_difference_as_percent_of_the_mean_size": 15.9, "mean_absolute_difference_in_changes_between_members_as_percent_of_their_mean_size": 37.4}, "ωB97M-V on a cluster against r²SCAN+rVV10": {"on_each_member's_sign": {"agree": 6, "disagree": 0}, "on_each_pair's_order": {"agree": 13, "disagree": 0, "too_close_to_tell": 2}, "mean_difference": 0.243, "mean_absolute_difference_as_percent_of_the_mean_size": 11.5, "mean_absolute_difference_in_changes_between_members_as_percent_of_their_mean_size": 7.6}}}, {"quantity": "the largest rise on the whole way from the reactants to the products, any desorption included, in eV", "methods_and_checks": [{"for": ["Ge(100)-(2×1), with one Br on each dimer atom; site 1; (*Ge)₂(*GeBr)GeBr; bond to *Ge (a back bond)", "Ge(100)-(2×1), with one H on each dimer atom; site 1; (*Ge)₂(*GeH)GeBr; bond to *Ge (a back bond)", "Ge(110), with one H on each top Ge atom; site 1; (*Ge)(*GeH)₂GeBr; bond to *GeH (a chain bond)", "Si(100)-(2×1), with one H on each dimer atom; site 1; (*Si)₂(*SiH)SiBr; bond to *Si (a back bond)", "Si(100)-(2×1), with one H on each dimer atom; site 1; (*Si)₂(*SiH)SiBr; bond to *SiH (a dimer bond)", "Si(110), with one H on each top Si atom; site 1; (*Si)(*SiH)₂SiBr; bond to *SiH (a chain bond)", "Si(111), with one H on each top Si atom; site 1; (*Si)₃SiBr; bond to *Si (a back bond)"], "about": "Plane-wave PAW DFT on slabs in VASP 6.6.1, with no zero-point terms. A learned potential proposed the structures, r²SCAN+rVV10 converged them, and any other method is a single point on those. Where 17 saddles from the same search were set against experiments, mostly for small molecules on silicon and metals, r²SCAN+rVV10's energy from the gas was off by 0.38 eV on average (70% of their mean size), and too low in 16. Against seven measured activation energies of eliminations from silanes, halodisilanes and germanes in the gas, r²SCAN+rVV10 with zero-point terms was off by 0.18 eV on average (8%), and missed our mark on the changes between like reactions (0.28 eV off, or about 100% of their mean size). On those molecules ωB97M-V (7%) and CCSD(T) (5%) met our marks. The highest step of one atom's removal didn't predict the measured activation energies of eight whole etches of Si and SiO₂, and missed our mark. Three of those, all by halogens or their atoms, had a stage for which no path to a stable product was found, and the other five were off by 0.8 eV on average (about 80%). These checks, and any counts of repeated searches, are from calculations in our DFT code, another code. The quickest 26 of 28 steps that were searched afresh in both codes had the same sort of outcome, though in one a search found only a part of the path. Their r²SCAN+rVV10 barriers and other energies differed by a mean 0.018 eV (under 2%), and by at most 0.05 eV but for two reaction energies (0.13 and 0.28 eV), whose searches probably found different products. The other 2 weren't compared. RPBE has no dispersion term, so can put a state that dispersion binds, as it does a large adsorbed molecule, far too high. The methods' agreement is therefore also counted without it."}, {"for": ["Ge(100)-(2×1), with one Br on each dimer atom; site 1; (*Ge)₂(*GeBr)GeBr; bond to *GeBr (a dimer bond)", "Ge(100)-(2×1), with one H on each dimer atom; site 1; (*Ge)₂(*GeH)GeBr; bond to *GeH (a dimer bond)", "Ge(110), with one H on each top Ge atom; site 1; (*Ge)(*GeH)₂GeBr; bond to *Ge (a back bond)", "Ge(111), with one Br on each top Ge atom; site 1; (*Ge)₃GeBr; bond to *Ge (a back bond)", "Ge(111), with one H on each top Ge atom; site 1; (*Ge)₃GeBr; bond to *Ge (a back bond)", "Si(110), with one H on each top Si atom; site 1; (*Si)(*SiH)₂SiBr; bond to *Si (a back bond)"], "about": "Plane-wave PAW DFT on slabs in VASP 6.6.1, with no zero-point terms. A learned potential proposed the structures, r²SCAN+rVV10 converged them, and any other method is a single point on those. Where 17 saddles from the same search were set against experiments, mostly for small molecules on silicon and metals, r²SCAN+rVV10's energy from the gas was off by 0.38 eV on average (70% of their mean size), and too low in 16. Against seven measured activation energies of eliminations from silanes, halodisilanes and germanes in the gas, r²SCAN+rVV10 with zero-point terms was off by 0.18 eV on average (8%), and missed our mark on the changes between like reactions (0.28 eV off, or about 100% of their mean size). On those molecules ωB97M-V (7%) and CCSD(T) (5%) met our marks. The highest step of one atom's removal didn't predict the measured activation energies of eight whole etches of Si and SiO₂, and missed our mark. Three of those, all by halogens or their atoms, had a stage for which no path to a stable product was found, and the other five were off by 0.8 eV on average (about 80%). These checks, and any counts of repeated searches, are from calculations in our DFT code, another code. The quickest 26 of 28 steps that were searched afresh in both codes had the same sort of outcome, though in one a search found only a part of the path. Their r²SCAN+rVV10 barriers and other energies differed by a mean 0.018 eV (under 2%), and by at most 0.05 eV but for two reaction energies (0.13 and 0.28 eV), whose searches probably found different products. The other 2 weren't compared. RPBE has no dispersion term, so can put a state that dispersion binds, as it does a large adsorbed molecule, far too high. The methods' agreement is therefore also counted without it. A value “on a cluster” is a hybrid's on the slab, corrected to the named method on a cluster that is cut from it, and so isn't independent of that hybrid's."}], "members": [{"member": "Ge(100)-(2×1), with one Br on each dimer atom; site 1; (*Ge)₂(*GeBr)GeBr; bond to *Ge (a back bond)", "note": "Its own record lists a doubt.", "r²SCAN+rVV10": 1.76, "HSE06-D3(BJ)": 1.75, "rev-vdW-DF2": 1.55, "RPBE": 2.36}, {"member": "Ge(100)-(2×1), with one Br on each dimer atom; site 1; (*Ge)₂(*GeBr)GeBr; bond to *GeBr (a dimer bond)", "r²SCAN+rVV10": 1.8, "HSE06-D3(BJ)": 1.88, "rev-vdW-DF2": 1.57, "RPBE": 2.38, "ωB97M-V on a cluster": 2.12}, {"member": "Ge(100)-(2×1), with one H on each dimer atom; site 1; (*Ge)₂(*GeH)GeBr; bond to *Ge (a back bond)", "note": "No path was found."}, {"member": "Ge(100)-(2×1), with one H on each dimer atom; site 1; (*Ge)₂(*GeH)GeBr; bond to *GeH (a dimer bond)", "r²SCAN+rVV10": 1.28, "HSE06-D3(BJ)": 1.38, "rev-vdW-DF2": 1.16, "RPBE": 1.51, "ωB97M-V on a cluster": 1.53}, {"member": "Ge(110), with one H on each top Ge atom; site 1; (*Ge)(*GeH)₂GeBr; bond to *Ge (a back bond)", "r²SCAN+rVV10": 1.94, "HSE06-D3(BJ)": 1.98, "rev-vdW-DF2": 1.7, "RPBE": 2.0, "ωB97M-V on a cluster": 2.19}, {"member": "Ge(110), with one H on each top Ge atom; site 1; (*Ge)(*GeH)₂GeBr; bond to *GeH (a chain bond)", "note": "No path was found."}, {"member": "Ge(111), with one Br on each top Ge atom; site 1; (*Ge)₃GeBr; bond to *Ge (a back bond)", "r²SCAN+rVV10": 3.39, "HSE06-D3(BJ)": 3.37, "rev-vdW-DF2": 3.11, "RPBE": 4.05, "ωB97M-V on a cluster": 3.65}, {"member": "Ge(111), with one H on each top Ge atom; site 1; (*Ge)₃GeBr; bond to *Ge (a back bond)", "r²SCAN+rVV10": 1.93, "HSE06-D3(BJ)": 2.03, "rev-vdW-DF2": 1.78, "RPBE": 2.21, "ωB97M-V on a cluster": 2.15}, {"member": "Si(100)-(2×1), with one H on each dimer atom; site 1; (*Si)₂(*SiH)SiBr; bond to *Si (a back bond)", "note": "No path was found."}, {"member": "Si(100)-(2×1), with one H on each dimer atom; site 1; (*Si)₂(*SiH)SiBr; bond to *SiH (a dimer bond)", "note": "No path was found."}, {"member": "Si(110), with one H on each top Si atom; site 1; (*Si)(*SiH)₂SiBr; bond to *Si (a back bond)", "r²SCAN+rVV10": 2.32, "CCSD(T) on a cluster": 2.57, "HSE06-D3(BJ)": 2.32, "rev-vdW-DF2": 2.14, "RPBE": 2.46, "ωB97M-V on a cluster": 2.48}, {"member": "Si(110), with one H on each top Si atom; site 1; (*Si)(*SiH)₂SiBr; bond to *SiH (a chain bond)", "note": "No path was found."}, {"member": "Si(111), with one H on each top Si atom; site 1; (*Si)₃SiBr; bond to *Si (a back bond)", "note": "Its own record lists a doubt.", "r²SCAN+rVV10": 1.98, "HSE06-D3(BJ)": 2.04, "rev-vdW-DF2": 1.81, "RPBE": 2.26}], "agreement": {"margin": 0.03, "all methods but RPBE and ωB97M-V on a cluster and CCSD(T) on a cluster": {"on_each_member's_sign": {"agree": 8, "disagree": 0}, "on_each_pair's_order": {"agree": 25, "disagree": 0, "too_close_to_tell": 3}}, "all methods": {"on_each_member's_sign": {"agree": 8, "disagree": 0}, "on_each_pair's_order": {"agree": 19, "disagree": 7, "too_close_to_tell": 2}}, "HSE06-D3(BJ) against r²SCAN+rVV10": {"on_each_member's_sign": {"agree": 8, "disagree": 0}, "on_each_pair's_order": {"agree": 26, "disagree": 0, "too_close_to_tell": 2}, "mean_difference": 0.0437, "mean_absolute_difference_as_percent_of_the_mean_size": 2.5, "mean_absolute_difference_in_changes_between_members_as_percent_of_their_mean_size": 9.1}, "rev-vdW-DF2 against r²SCAN+rVV10": {"on_each_member's_sign": {"agree": 8, "disagree": 0}, "on_each_pair's_order": {"agree": 25, "disagree": 0, "too_close_to_tell": 3}, "mean_difference": -0.197, "mean_absolute_difference_as_percent_of_the_mean_size": 9.6, "mean_absolute_difference_in_changes_between_members_as_percent_of_their_mean_size": 9.8}, "RPBE against r²SCAN+rVV10": {"on_each_member's_sign": {"agree": 8, "disagree": 0}, "on_each_pair's_order": {"agree": 20, "disagree": 6, "too_close_to_tell": 2}, "mean_difference": 0.354, "mean_absolute_difference_as_percent_of_the_mean_size": 17.3, "mean_absolute_difference_in_changes_between_members_as_percent_of_their_mean_size": 41.7}, "ωB97M-V on a cluster against r²SCAN+rVV10": {"on_each_member's_sign": {"agree": 6, "disagree": 0}, "on_each_pair's_order": {"agree": 13, "disagree": 0, "too_close_to_tell": 2}, "mean_difference": 0.243, "mean_absolute_difference_as_percent_of_the_mean_size": 11.5, "mean_absolute_difference_in_changes_between_members_as_percent_of_their_mean_size": 7.6}}}, {"quantity": "the saddle's energy from the gas, in eV", "methods_and_checks": [{"for": ["Ge(100)-(2×1), with one Br on each dimer atom; site 1; (*Ge)₂(*GeBr)GeBr; bond to *Ge (a back bond)", "Ge(100)-(2×1), with one H on each dimer atom; site 1; (*Ge)₂(*GeH)GeBr; bond to *Ge (a back bond)", "Ge(110), with one H on each top Ge atom; site 1; (*Ge)(*GeH)₂GeBr; bond to *GeH (a chain bond)", "Si(100)-(2×1), with one H on each dimer atom; site 1; (*Si)₂(*SiH)SiBr; bond to *Si (a back bond)", "Si(100)-(2×1), with one H on each dimer atom; site 1; (*Si)₂(*SiH)SiBr; bond to *SiH (a dimer bond)", "Si(110), with one H on each top Si atom; site 1; (*Si)(*SiH)₂SiBr; bond to *SiH (a chain bond)", "Si(111), with one H on each top Si atom; site 1; (*Si)₃SiBr; bond to *Si (a back bond)"], "about": "Plane-wave PAW DFT on slabs in VASP 6.6.1, with no zero-point terms. A learned potential proposed the structures, r²SCAN+rVV10 converged them, and any other method is a single point on those. Where 17 saddles from the same search were set against experiments, mostly for small molecules on silicon and metals, r²SCAN+rVV10's energy from the gas was off by 0.38 eV on average (70% of their mean size), and too low in 16. Against seven measured activation energies of eliminations from silanes, halodisilanes and germanes in the gas, r²SCAN+rVV10 with zero-point terms was off by 0.18 eV on average (8%), and missed our mark on the changes between like reactions (0.28 eV off, or about 100% of their mean size). On those molecules ωB97M-V (7%) and CCSD(T) (5%) met our marks. The highest step of one atom's removal didn't predict the measured activation energies of eight whole etches of Si and SiO₂, and missed our mark. Three of those, all by halogens or their atoms, had a stage for which no path to a stable product was found, and the other five were off by 0.8 eV on average (about 80%). These checks, and any counts of repeated searches, are from calculations in our DFT code, another code. The quickest 26 of 28 steps that were searched afresh in both codes had the same sort of outcome, though in one a search found only a part of the path. Their r²SCAN+rVV10 barriers and other energies differed by a mean 0.018 eV (under 2%), and by at most 0.05 eV but for two reaction energies (0.13 and 0.28 eV), whose searches probably found different products. The other 2 weren't compared. RPBE has no dispersion term, so can put a state that dispersion binds, as it does a large adsorbed molecule, far too high. The methods' agreement is therefore also counted without it."}, {"for": ["Ge(100)-(2×1), with one Br on each dimer atom; site 1; (*Ge)₂(*GeBr)GeBr; bond to *GeBr (a dimer bond)", "Ge(100)-(2×1), with one H on each dimer atom; site 1; (*Ge)₂(*GeH)GeBr; bond to *GeH (a dimer bond)", "Ge(110), with one H on each top Ge atom; site 1; (*Ge)(*GeH)₂GeBr; bond to *Ge (a back bond)", "Ge(111), with one Br on each top Ge atom; site 1; (*Ge)₃GeBr; bond to *Ge (a back bond)", "Ge(111), with one H on each top Ge atom; site 1; (*Ge)₃GeBr; bond to *Ge (a back bond)", "Si(110), with one H on each top Si atom; site 1; (*Si)(*SiH)₂SiBr; bond to *Si (a back bond)"], "about": "Plane-wave PAW DFT on slabs in VASP 6.6.1, with no zero-point terms. A learned potential proposed the structures, r²SCAN+rVV10 converged them, and any other method is a single point on those. Where 17 saddles from the same search were set against experiments, mostly for small molecules on silicon and metals, r²SCAN+rVV10's energy from the gas was off by 0.38 eV on average (70% of their mean size), and too low in 16. Against seven measured activation energies of eliminations from silanes, halodisilanes and germanes in the gas, r²SCAN+rVV10 with zero-point terms was off by 0.18 eV on average (8%), and missed our mark on the changes between like reactions (0.28 eV off, or about 100% of their mean size). On those molecules ωB97M-V (7%) and CCSD(T) (5%) met our marks. The highest step of one atom's removal didn't predict the measured activation energies of eight whole etches of Si and SiO₂, and missed our mark. Three of those, all by halogens or their atoms, had a stage for which no path to a stable product was found, and the other five were off by 0.8 eV on average (about 80%). These checks, and any counts of repeated searches, are from calculations in our DFT code, another code. The quickest 26 of 28 steps that were searched afresh in both codes had the same sort of outcome, though in one a search found only a part of the path. Their r²SCAN+rVV10 barriers and other energies differed by a mean 0.018 eV (under 2%), and by at most 0.05 eV but for two reaction energies (0.13 and 0.28 eV), whose searches probably found different products. The other 2 weren't compared. RPBE has no dispersion term, so can put a state that dispersion binds, as it does a large adsorbed molecule, far too high. The methods' agreement is therefore also counted without it. A value “on a cluster” is a hybrid's on the slab, corrected to the named method on a cluster that is cut from it, and so isn't independent of that hybrid's."}], "members": [{"member": "Ge(100)-(2×1), with one Br on each dimer atom; site 1; (*Ge)₂(*GeBr)GeBr; bond to *Ge (a back bond)", "note": "Its own record lists a doubt.", "r²SCAN+rVV10": 1.54, "HSE06-D3(BJ)": 1.52, "rev-vdW-DF2": 1.35, "RPBE": 2.36}, {"member": "Ge(100)-(2×1), with one Br on each dimer atom; site 1; (*Ge)₂(*GeBr)GeBr; bond to *GeBr (a dimer bond)", "r²SCAN+rVV10": 1.61, "HSE06-D3(BJ)": 1.65, "rev-vdW-DF2": 1.38, "RPBE": 2.38, "ωB97M-V on a cluster": 1.93}, {"member": "Ge(100)-(2×1), with one H on each dimer atom; site 1; (*Ge)₂(*GeH)GeBr; bond to *Ge (a back bond)", "note": "No path was found."}, {"member": "Ge(100)-(2×1), with one H on each dimer atom; site 1; (*Ge)₂(*GeH)GeBr; bond to *GeH (a dimer bond)", "r²SCAN+rVV10": 1.03, "HSE06-D3(BJ)": 1.08, "rev-vdW-DF2": 0.89, "RPBE": 1.51, "ωB97M-V on a cluster": 1.3}, {"member": "Ge(110), with one H on each top Ge atom; site 1; (*Ge)(*GeH)₂GeBr; bond to *Ge (a back bond)", "r²SCAN+rVV10": 1.72, "HSE06-D3(BJ)": 1.72, "rev-vdW-DF2": 1.46, "RPBE": 1.98, "ωB97M-V on a cluster": 1.97}, {"member": "Ge(110), with one H on each top Ge atom; site 1; (*Ge)(*GeH)₂GeBr; bond to *GeH (a chain bond)", "note": "No path was found."}, {"member": "Ge(111), with one Br on each top Ge atom; site 1; (*Ge)₃GeBr; bond to *Ge (a back bond)", "r²SCAN+rVV10": 3.19, "HSE06-D3(BJ)": 3.14, "rev-vdW-DF2": 2.91, "RPBE": 4.05, "ωB97M-V on a cluster": 3.45}, {"member": "Ge(111), with one H on each top Ge atom; site 1; (*Ge)₃GeBr; bond to *Ge (a back bond)", "r²SCAN+rVV10": 1.71, "HSE06-D3(BJ)": 1.74, "rev-vdW-DF2": 1.54, "RPBE": 2.22, "ωB97M-V on a cluster": 1.92}, {"member": "Si(100)-(2×1), with one H on each dimer atom; site 1; (*Si)₂(*SiH)SiBr; bond to *Si (a back bond)", "note": "No path was found."}, {"member": "Si(100)-(2×1), with one H on each dimer atom; site 1; (*Si)₂(*SiH)SiBr; bond to *SiH (a dimer bond)", "note": "No path was found."}, {"member": "Si(110), with one H on each top Si atom; site 1; (*Si)(*SiH)₂SiBr; bond to *Si (a back bond)", "r²SCAN+rVV10": 2.12, "CCSD(T) on a cluster": 2.35, "HSE06-D3(BJ)": 2.05, "rev-vdW-DF2": 1.91, "RPBE": 2.48, "ωB97M-V on a cluster": 2.27}, {"member": "Si(110), with one H on each top Si atom; site 1; (*Si)(*SiH)₂SiBr; bond to *SiH (a chain bond)", "note": "No path was found."}, {"member": "Si(111), with one H on each top Si atom; site 1; (*Si)₃SiBr; bond to *Si (a back bond)", "note": "Its own record lists a doubt.", "r²SCAN+rVV10": 1.79, "HSE06-D3(BJ)": 1.79, "rev-vdW-DF2": 1.6, "RPBE": 2.29}], "agreement": {"margin": 0.03, "all methods but RPBE and ωB97M-V on a cluster and CCSD(T) on a cluster": {"on_each_member's_sign": {"agree": 8, "disagree": 0}, "on_each_pair's_order": {"agree": 26, "disagree": 0, "too_close_to_tell": 2}}, "all methods": {"on_each_member's_sign": {"agree": 8, "disagree": 0}, "on_each_pair's_order": {"agree": 20, "disagree": 7, "too_close_to_tell": 1}}, "HSE06-D3(BJ) against r²SCAN+rVV10": {"on_each_member's_sign": {"agree": 8, "disagree": 0}, "on_each_pair's_order": {"agree": 27, "disagree": 0, "too_close_to_tell": 1}, "mean_difference": -0.0025, "mean_absolute_difference_as_percent_of_the_mean_size": 1.8, "mean_absolute_difference_in_changes_between_members_as_percent_of_their_mean_size": 7.8}, "rev-vdW-DF2 against r²SCAN+rVV10": {"on_each_member's_sign": {"agree": 8, "disagree": 0}, "on_each_pair's_order": {"agree": 26, "disagree": 0, "too_close_to_tell": 2}, "mean_difference": -0.209, "mean_absolute_difference_as_percent_of_the_mean_size": 11.4, "mean_absolute_difference_in_changes_between_members_as_percent_of_their_mean_size": 8.5}, "RPBE against r²SCAN+rVV10": {"on_each_member's_sign": {"agree": 8, "disagree": 0}, "on_each_pair's_order": {"agree": 20, "disagree": 6, "too_close_to_tell": 2}, "mean_difference": 0.57, "mean_absolute_difference_as_percent_of_the_mean_size": 31.0, "mean_absolute_difference_in_changes_between_members_as_percent_of_their_mean_size": 39.7}, "ωB97M-V on a cluster against r²SCAN+rVV10": {"on_each_member's_sign": {"agree": 6, "disagree": 0}, "on_each_pair's_order": {"agree": 13, "disagree": 0, "too_close_to_tell": 2}, "mean_difference": 0.243, "mean_absolute_difference_as_percent_of_the_mean_size": 12.8, "mean_absolute_difference_in_changes_between_members_as_percent_of_their_mean_size": 8.4}}}, {"quantity": "the adsorption energy, in eV", "methods_and_checks": [{"for": ["Ge(100)-(2×1), with one Br on each dimer atom; site 1; (*Ge)₂(*GeBr)GeBr; bond to *Ge (a back bond)", "Ge(110), with one H on each top Ge atom; site 1; (*Ge)(*GeH)₂GeBr; bond to *GeH (a chain bond)", "Si(100)-(2×1), with one H on each dimer atom; site 1; (*Si)₂(*SiH)SiBr; bond to *Si (a back bond)", "Si(110), with one H on each top Si atom; site 1; (*Si)(*SiH)₂SiBr; bond to *SiH (a chain bond)", "Si(111), with one H on each top Si atom; site 1; (*Si)₃SiBr; bond to *Si (a back bond)"], "about": "Plane-wave PAW DFT on slabs in VASP 6.6.1, with no zero-point terms. A learned potential proposed the structures, r²SCAN+rVV10 converged them, and any other method is a single point on those. Where 17 saddles from the same search were set against experiments, mostly for small molecules on silicon and metals, r²SCAN+rVV10's energy from the gas was off by 0.38 eV on average (70% of their mean size), and too low in 16. Against seven measured activation energies of eliminations from silanes, halodisilanes and germanes in the gas, r²SCAN+rVV10 with zero-point terms was off by 0.18 eV on average (8%), and missed our mark on the changes between like reactions (0.28 eV off, or about 100% of their mean size). On those molecules ωB97M-V (7%) and CCSD(T) (5%) met our marks. The highest step of one atom's removal didn't predict the measured activation energies of eight whole etches of Si and SiO₂, and missed our mark. Three of those, all by halogens or their atoms, had a stage for which no path to a stable product was found, and the other five were off by 0.8 eV on average (about 80%). These checks, and any counts of repeated searches, are from calculations in our DFT code, another code. The quickest 26 of 28 steps that were searched afresh in both codes had the same sort of outcome, though in one a search found only a part of the path. Their r²SCAN+rVV10 barriers and other energies differed by a mean 0.018 eV (under 2%), and by at most 0.05 eV but for two reaction energies (0.13 and 0.28 eV), whose searches probably found different products. The other 2 weren't compared. RPBE has no dispersion term, so can put a state that dispersion binds, as it does a large adsorbed molecule, far too high. The methods' agreement is therefore also counted without it."}, {"for": ["Ge(100)-(2×1), with one Br on each dimer atom; site 1; (*Ge)₂(*GeBr)GeBr; bond to *GeBr (a dimer bond)", "Ge(100)-(2×1), with one H on each dimer atom; site 1; (*Ge)₂(*GeH)GeBr; bond to *GeH (a dimer bond)", "Ge(110), with one H on each top Ge atom; site 1; (*Ge)(*GeH)₂GeBr; bond to *Ge (a back bond)", "Ge(111), with one Br on each top Ge atom; site 1; (*Ge)₃GeBr; bond to *Ge (a back bond)", "Ge(111), with one H on each top Ge atom; site 1; (*Ge)₃GeBr; bond to *Ge (a back bond)", "Si(110), with one H on each top Si atom; site 1; (*Si)(*SiH)₂SiBr; bond to *Si (a back bond)"], "about": "Plane-wave PAW DFT on slabs in VASP 6.6.1, with no zero-point terms. A learned potential proposed the structures, r²SCAN+rVV10 converged them, and any other method is a single point on those. Where 17 saddles from the same search were set against experiments, mostly for small molecules on silicon and metals, r²SCAN+rVV10's energy from the gas was off by 0.38 eV on average (70% of their mean size), and too low in 16. Against seven measured activation energies of eliminations from silanes, halodisilanes and germanes in the gas, r²SCAN+rVV10 with zero-point terms was off by 0.18 eV on average (8%), and missed our mark on the changes between like reactions (0.28 eV off, or about 100% of their mean size). On those molecules ωB97M-V (7%) and CCSD(T) (5%) met our marks. The highest step of one atom's removal didn't predict the measured activation energies of eight whole etches of Si and SiO₂, and missed our mark. Three of those, all by halogens or their atoms, had a stage for which no path to a stable product was found, and the other five were off by 0.8 eV on average (about 80%). These checks, and any counts of repeated searches, are from calculations in our DFT code, another code. The quickest 26 of 28 steps that were searched afresh in both codes had the same sort of outcome, though in one a search found only a part of the path. Their r²SCAN+rVV10 barriers and other energies differed by a mean 0.018 eV (under 2%), and by at most 0.05 eV but for two reaction energies (0.13 and 0.28 eV), whose searches probably found different products. The other 2 weren't compared. RPBE has no dispersion term, so can put a state that dispersion binds, as it does a large adsorbed molecule, far too high. The methods' agreement is therefore also counted without it. A value “on a cluster” is a hybrid's on the slab, corrected to the named method on a cluster that is cut from it, and so isn't independent of that hybrid's."}], "members": [{"member": "Ge(100)-(2×1), with one Br on each dimer atom; site 1; (*Ge)₂(*GeBr)GeBr; bond to *Ge (a back bond)", "note": "Its own record lists a doubt.", "r²SCAN+rVV10": -0.21, "HSE06-D3(BJ)": -0.23, "rev-vdW-DF2": -0.2, "RPBE": 0.07}, {"member": "Ge(100)-(2×1), with one Br on each dimer atom; site 1; (*Ge)₂(*GeBr)GeBr; bond to *GeBr (a dimer bond)", "r²SCAN+rVV10": -0.2, "HSE06-D3(BJ)": -0.23, "rev-vdW-DF2": -0.19, "RPBE": 0.05, "ωB97M-V on a cluster": -0.2}, {"member": "Ge(100)-(2×1), with one H on each dimer atom; site 1; (*Ge)₂(*GeH)GeBr; bond to *GeH (a dimer bond)", "r²SCAN+rVV10": -0.25, "HSE06-D3(BJ)": -0.3, "rev-vdW-DF2": -0.27, "RPBE": 0.05, "ωB97M-V on a cluster": -0.23}, {"member": "Ge(110), with one H on each top Ge atom; site 1; (*Ge)(*GeH)₂GeBr; bond to *Ge (a back bond)", "r²SCAN+rVV10": -0.22, "HSE06-D3(BJ)": -0.27, "rev-vdW-DF2": -0.23, "RPBE": -0.01, "ωB97M-V on a cluster": -0.22}, {"member": "Ge(110), with one H on each top Ge atom; site 1; (*Ge)(*GeH)₂GeBr; bond to *GeH (a chain bond)", "r²SCAN+rVV10": -0.25, "HSE06-D3(BJ)": -0.3, "rev-vdW-DF2": -0.26, "RPBE": -0.02}, {"member": "Ge(111), with one Br on each top Ge atom; site 1; (*Ge)₃GeBr; bond to *Ge (a back bond)", "r²SCAN+rVV10": -0.2, "HSE06-D3(BJ)": -0.22, "rev-vdW-DF2": -0.19, "RPBE": 0.05, "ωB97M-V on a cluster": -0.2}, {"member": "Ge(111), with one H on each top Ge atom; site 1; (*Ge)₃GeBr; bond to *Ge (a back bond)", "r²SCAN+rVV10": -0.23, "HSE06-D3(BJ)": -0.29, "rev-vdW-DF2": -0.24, "RPBE": 0.01, "ωB97M-V on a cluster": -0.23}, {"member": "Si(100)-(2×1), with one H on each dimer atom; site 1; (*Si)₂(*SiH)SiBr; bond to *Si (a back bond)", "note": "Its own record lists a doubt.", "r²SCAN+rVV10": -0.18, "HSE06-D3(BJ)": -0.25, "rev-vdW-DF2": -0.2, "RPBE": 0.02}, {"member": "Si(110), with one H on each top Si atom; site 1; (*Si)(*SiH)₂SiBr; bond to *Si (a back bond)", "r²SCAN+rVV10": -0.21, "CCSD(T) on a cluster": -0.21, "HSE06-D3(BJ)": -0.27, "rev-vdW-DF2": -0.22, "RPBE": 0.02, "ωB97M-V on a cluster": -0.21}, {"member": "Si(110), with one H on each top Si atom; site 1; (*Si)(*SiH)₂SiBr; bond to *SiH (a chain bond)", "r²SCAN+rVV10": -0.21, "HSE06-D3(BJ)": -0.26, "rev-vdW-DF2": -0.23, "RPBE": 0.02}, {"member": "Si(111), with one H on each top Si atom; site 1; (*Si)₃SiBr; bond to *Si (a back bond)", "note": "Its own record lists a doubt.", "r²SCAN+rVV10": -0.19, "HSE06-D3(BJ)": -0.25, "rev-vdW-DF2": -0.21, "RPBE": 0.03}], "agreement": {"margin": 0.03, "all methods but RPBE and ωB97M-V on a cluster and CCSD(T) on a cluster": {"on_each_member's_sign": {"agree": 11, "disagree": 0}, "on_each_pair's_order": {"agree": 12, "disagree": 0, "too_close_to_tell": 43}}, "all methods": {"on_each_member's_sign": {"agree": 0, "disagree": 4, "too_close_to_tell": 7}, "on_each_pair's_order": {"agree": 5, "disagree": 1, "too_close_to_tell": 49}}, "HSE06-D3(BJ) against r²SCAN+rVV10": {"on_each_member's_sign": {"agree": 11, "disagree": 0}, "on_each_pair's_order": {"agree": 14, "disagree": 0, "too_close_to_tell": 41}, "mean_difference": -0.0473, "mean_absolute_difference_as_percent_of_the_mean_size": 22.1, "mean_absolute_difference_in_changes_between_members_as_percent_of_their_mean_size": null}, "rev-vdW-DF2 against r²SCAN+rVV10": {"on_each_member's_sign": {"agree": 11, "disagree": 0}, "on_each_pair's_order": {"agree": 14, "disagree": 0, "too_close_to_tell": 41}, "mean_difference": -0.00818, "mean_absolute_difference_as_percent_of_the_mean_size": 6.4, "mean_absolute_difference_in_changes_between_members_as_percent_of_their_mean_size": null}, "RPBE against r²SCAN+rVV10": {"on_each_member's_sign": {"agree": 0, "disagree": 4, "too_close_to_tell": 7}, "on_each_pair's_order": {"agree": 7, "disagree": 0, "too_close_to_tell": 48}, "mean_difference": 0.24, "mean_absolute_difference_as_percent_of_the_mean_size": 112.3, "mean_absolute_difference_in_changes_between_members_as_percent_of_their_mean_size": null}, "ωB97M-V on a cluster against r²SCAN+rVV10": {"on_each_member's_sign": {"agree": 6, "disagree": 0}, "on_each_pair's_order": {"agree": 0, "disagree": 0, "too_close_to_tell": 15}, "mean_difference": 0.00333, "mean_absolute_difference_as_percent_of_the_mean_size": 1.5, "mean_absolute_difference_in_changes_between_members_as_percent_of_their_mean_size": null}}}, {"quantity": "the reaction energy, in eV", "methods_and_checks": [{"for": ["Ge(100)-(2×1), with one Br on each dimer atom; site 1; (*Ge)₂(*GeBr)GeBr; bond to *Ge (a back bond)", "Ge(100)-(2×1), with one H on each dimer atom; site 1; (*Ge)₂(*GeH)GeBr; bond to *Ge (a back bond)", "Ge(110), with one H on each top Ge atom; site 1; (*Ge)(*GeH)₂GeBr; bond to *GeH (a chain bond)", "Si(100)-(2×1), with one H on each dimer atom; site 1; (*Si)₂(*SiH)SiBr; bond to *Si (a back bond)", "Si(100)-(2×1), with one H on each dimer atom; site 1; (*Si)₂(*SiH)SiBr; bond to *SiH (a dimer bond)", "Si(110), with one H on each top Si atom; site 1; (*Si)(*SiH)₂SiBr; bond to *SiH (a chain bond)", "Si(111), with one H on each top Si atom; site 1; (*Si)₃SiBr; bond to *Si (a back bond)"], "about": "Plane-wave PAW DFT on slabs in VASP 6.6.1, with no zero-point terms. A learned potential proposed the structures, r²SCAN+rVV10 converged them, and any other method is a single point on those. Where 17 saddles from the same search were set against experiments, mostly for small molecules on silicon and metals, r²SCAN+rVV10's energy from the gas was off by 0.38 eV on average (70% of their mean size), and too low in 16. Against seven measured activation energies of eliminations from silanes, halodisilanes and germanes in the gas, r²SCAN+rVV10 with zero-point terms was off by 0.18 eV on average (8%), and missed our mark on the changes between like reactions (0.28 eV off, or about 100% of their mean size). On those molecules ωB97M-V (7%) and CCSD(T) (5%) met our marks. The highest step of one atom's removal didn't predict the measured activation energies of eight whole etches of Si and SiO₂, and missed our mark. Three of those, all by halogens or their atoms, had a stage for which no path to a stable product was found, and the other five were off by 0.8 eV on average (about 80%). These checks, and any counts of repeated searches, are from calculations in our DFT code, another code. The quickest 26 of 28 steps that were searched afresh in both codes had the same sort of outcome, though in one a search found only a part of the path. Their r²SCAN+rVV10 barriers and other energies differed by a mean 0.018 eV (under 2%), and by at most 0.05 eV but for two reaction energies (0.13 and 0.28 eV), whose searches probably found different products. The other 2 weren't compared. RPBE has no dispersion term, so can put a state that dispersion binds, as it does a large adsorbed molecule, far too high. The methods' agreement is therefore also counted without it."}, {"for": ["Ge(100)-(2×1), with one Br on each dimer atom; site 1; (*Ge)₂(*GeBr)GeBr; bond to *GeBr (a dimer bond)", "Ge(100)-(2×1), with one H on each dimer atom; site 1; (*Ge)₂(*GeH)GeBr; bond to *GeH (a dimer bond)", "Ge(110), with one H on each top Ge atom; site 1; (*Ge)(*GeH)₂GeBr; bond to *Ge (a back bond)", "Ge(111), with one Br on each top Ge atom; site 1; (*Ge)₃GeBr; bond to *Ge (a back bond)", "Ge(111), with one H on each top Ge atom; site 1; (*Ge)₃GeBr; bond to *Ge (a back bond)", "Si(110), with one H on each top Si atom; site 1; (*Si)(*SiH)₂SiBr; bond to *Si (a back bond)"], "about": "Plane-wave PAW DFT on slabs in VASP 6.6.1, with no zero-point terms. A learned potential proposed the structures, r²SCAN+rVV10 converged them, and any other method is a single point on those. Where 17 saddles from the same search were set against experiments, mostly for small molecules on silicon and metals, r²SCAN+rVV10's energy from the gas was off by 0.38 eV on average (70% of their mean size), and too low in 16. Against seven measured activation energies of eliminations from silanes, halodisilanes and germanes in the gas, r²SCAN+rVV10 with zero-point terms was off by 0.18 eV on average (8%), and missed our mark on the changes between like reactions (0.28 eV off, or about 100% of their mean size). On those molecules ωB97M-V (7%) and CCSD(T) (5%) met our marks. The highest step of one atom's removal didn't predict the measured activation energies of eight whole etches of Si and SiO₂, and missed our mark. Three of those, all by halogens or their atoms, had a stage for which no path to a stable product was found, and the other five were off by 0.8 eV on average (about 80%). These checks, and any counts of repeated searches, are from calculations in our DFT code, another code. The quickest 26 of 28 steps that were searched afresh in both codes had the same sort of outcome, though in one a search found only a part of the path. Their r²SCAN+rVV10 barriers and other energies differed by a mean 0.018 eV (under 2%), and by at most 0.05 eV but for two reaction energies (0.13 and 0.28 eV), whose searches probably found different products. The other 2 weren't compared. RPBE has no dispersion term, so can put a state that dispersion binds, as it does a large adsorbed molecule, far too high. The methods' agreement is therefore also counted without it. A value “on a cluster” is a hybrid's on the slab, corrected to the named method on a cluster that is cut from it, and so isn't independent of that hybrid's."}], "members": [{"member": "Ge(100)-(2×1), with one Br on each dimer atom; site 1; (*Ge)₂(*GeBr)GeBr; bond to *Ge (a back bond)", "note": "Its own record lists a doubt.", "r²SCAN+rVV10": 0.47, "HSE06-D3(BJ)": 0.48, "rev-vdW-DF2": 0.4, "RPBE": 1.34}, {"member": "Ge(100)-(2×1), with one Br on each dimer atom; site 1; (*Ge)₂(*GeBr)GeBr; bond to *GeBr (a dimer bond)", "note": "It's to the lowest product found. The path's own is +0.42 eV in r²SCAN+rVV10. ", "r²SCAN+rVV10": 0.13, "HSE06-D3(BJ)": 0.03, "rev-vdW-DF2": 0.11, "RPBE": 1.21}, {"member": "Ge(100)-(2×1), with one H on each dimer atom; site 1; (*Ge)₂(*GeH)GeBr; bond to *Ge (a back bond)", "r²SCAN+rVV10": 0.07, "HSE06-D3(BJ)": 0.07, "rev-vdW-DF2": 0.04, "RPBE": 0.56}, {"member": "Ge(100)-(2×1), with one H on each dimer atom; site 1; (*Ge)₂(*GeH)GeBr; bond to *GeH (a dimer bond)", "note": "It's to the lowest product found. The path's own is -0.06 eV in r²SCAN+rVV10.", "r²SCAN+rVV10": -0.46, "HSE06-D3(BJ)": -0.54, "rev-vdW-DF2": -0.43, "RPBE": 0.34}, {"member": "Ge(110), with one H on each top Ge atom; site 1; (*Ge)(*GeH)₂GeBr; bond to *Ge (a back bond)", "r²SCAN+rVV10": -0.22, "HSE06-D3(BJ)": -0.19, "rev-vdW-DF2": -0.26, "RPBE": 0.07, "ωB97M-V on a cluster": -0.21}, {"member": "Ge(110), with one H on each top Ge atom; site 1; (*Ge)(*GeH)₂GeBr; bond to *GeH (a chain bond)", "r²SCAN+rVV10": 1.09, "HSE06-D3(BJ)": 1.04, "rev-vdW-DF2": 1.02, "RPBE": 1.65}, {"member": "Ge(111), with one Br on each top Ge atom; site 1; (*Ge)₃GeBr; bond to *Ge (a back bond)", "r²SCAN+rVV10": 1.97, "HSE06-D3(BJ)": 1.84, "rev-vdW-DF2": 1.84, "RPBE": 2.9, "ωB97M-V on a cluster": 1.84}, {"member": "Ge(111), with one H on each top Ge atom; site 1; (*Ge)₃GeBr; bond to *Ge (a back bond)", "r²SCAN+rVV10": 0.48, "HSE06-D3(BJ)": 0.45, "rev-vdW-DF2": 0.44, "RPBE": 1.07, "ωB97M-V on a cluster": 0.46}, {"member": "Si(100)-(2×1), with one H on each dimer atom; site 1; (*Si)₂(*SiH)SiBr; bond to *Si (a back bond)", "note": "Its own record lists a doubt.", "r²SCAN+rVV10": -0.06, "HSE06-D3(BJ)": -0.07, "rev-vdW-DF2": -0.08, "RPBE": 0.51}, {"member": "Si(100)-(2×1), with one H on each dimer atom; site 1; (*Si)₂(*SiH)SiBr; bond to *SiH (a dimer bond)", "note": "Its own record lists a doubt.", "r²SCAN+rVV10": -0.58, "HSE06-D3(BJ)": -0.68, "rev-vdW-DF2": -0.56, "RPBE": 0.27}, {"member": "Si(110), with one H on each top Si atom; site 1; (*Si)(*SiH)₂SiBr; bond to *Si (a back bond)", "r²SCAN+rVV10": -0.43, "CCSD(T) on a cluster": -0.39, "HSE06-D3(BJ)": -0.38, "rev-vdW-DF2": -0.43, "RPBE": -0.05, "ωB97M-V on a cluster": -0.48}, {"member": "Si(110), with one H on each top Si atom; site 1; (*Si)(*SiH)₂SiBr; bond to *SiH (a chain bond)", "r²SCAN+rVV10": 1.13, "HSE06-D3(BJ)": 1.03, "rev-vdW-DF2": 1.03, "RPBE": 1.72}, {"member": "Si(111), with one H on each top Si atom; site 1; (*Si)₃SiBr; bond to *Si (a back bond)", "note": "Its own record lists a doubt.", "r²SCAN+rVV10": 0.42, "HSE06-D3(BJ)": 0.36, "rev-vdW-DF2": 0.35, "RPBE": 1.02}], "agreement": {"margin": 0.03, "all methods but RPBE and ωB97M-V on a cluster and CCSD(T) on a cluster": {"on_each_member's_sign": {"agree": 12, "disagree": 0, "too_close_to_tell": 1}, "on_each_pair's_order": {"agree": 74, "disagree": 1, "too_close_to_tell": 3}}, "all methods": {"on_each_member's_sign": {"agree": 8, "disagree": 4, "too_close_to_tell": 1}, "on_each_pair's_order": {"agree": 69, "disagree": 8, "too_close_to_tell": 1}}, "HSE06-D3(BJ) against r²SCAN+rVV10": {"on_each_member's_sign": {"agree": 12, "disagree": 0, "too_close_to_tell": 1}, "on_each_pair's_order": {"agree": 74, "disagree": 1, "too_close_to_tell": 3}, "mean_difference": -0.0438, "mean_absolute_difference_as_percent_of_the_mean_size": 10.0, "mean_absolute_difference_in_changes_between_members_as_percent_of_their_mean_size": 8.0}, "rev-vdW-DF2 against r²SCAN+rVV10": {"on_each_member's_sign": {"agree": 13, "disagree": 0}, "on_each_pair's_order": {"agree": 75, "disagree": 0, "too_close_to_tell": 3}, "mean_difference": -0.0415, "mean_absolute_difference_as_percent_of_the_mean_size": 8.5, "mean_absolute_difference_in_changes_between_members_as_percent_of_their_mean_size": 6.4}, "RPBE against r²SCAN+rVV10": {"on_each_member's_sign": {"agree": 9, "disagree": 4}, "on_each_pair's_order": {"agree": 71, "disagree": 5, "too_close_to_tell": 2}, "mean_difference": 0.662, "mean_absolute_difference_as_percent_of_the_mean_size": 114.5, "mean_absolute_difference_in_changes_between_members_as_percent_of_their_mean_size": 31.5}, "ωB97M-V on a cluster against r²SCAN+rVV10": {"on_each_member's_sign": {"agree": 4, "disagree": 0}, "on_each_pair's_order": {"agree": 6, "disagree": 0}, "mean_difference": -0.0475, "mean_absolute_difference_as_percent_of_the_mean_size": 6.8, "mean_absolute_difference_in_changes_between_members_as_percent_of_their_mean_size": 5.7}}}]}